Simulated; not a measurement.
{"formula": "Ni2Rh4Sn2B", "space_group": "I4/mmm", "property": "plasma frequency and Fermi velocity", "method": {"name": "r²SCAN", "program": "The DFT code and BoltzTraP2 26.3.1", "known_error": "In our tests on 28 metals, its plasma frequencies missed the measured ones by 13% in the median and were mostly too high, most of all in the magnets Fe and FeSn, at 1.7 and 2.6 times the measured."}, "notes": ["BoltzTraP2 interpolated the bands from 150 irreducible k-points. The sums over the Fermi surface are at 300 K, without spin–orbit coupling. The plasma frequency is Drude's, unscreened. All electrons are taken to have one mean free path λ, which isn't calculated. Correlations that make electrons heavier are left out.", "These are the figures of the magnetic order that is given, and can change much with that order."], "caution": "The crystal's structure or ground state is in some doubt; see the notes after the results.", "structure": {"cell": {"a": 5.669, "c": 7.611}, "sites": [["Ni", "4e", 0, 0, 0.2592], ["Rh", "8h", 0.2547, 0.2547, 0], ["Sn", "4d", 0, 0.5, 0.25], ["B", "2a", 0, 0, 0]], "relaxed_in": "r²SCAN", "starting_structure": "a calculated one from the Alexandria database"}, "values": {"plasma_frequency_eV": 2.54, "rms_fermi_velocity_1e5_m_per_s": 2.49, "resistivity_times_mean_free_path_1e-16_ohm_m2": 21.0, "lowest_plasma_frequency_eV": 2.32, "highest_plasma_frequency_eV": 2.64, "resistivity_times_mean_free_path_along_best_axis_1e-16_ohm_m2": 19.9, "resistivity_times_mean_free_path_along_worst_axis_1e-16_ohm_m2": 23.7, "spin_polarisation_of_current_percent": -14}, "ground_state": {"method": "r²SCAN", "program": "dft", "energy_above_hull_meV_per_atom": 9, "magnetic_order": "ferromagnetic", "kind_of_order_is_decided_in_this_method": false}, "notes_on_the_results": {"notes": ["The plasma frequency is 2.64 eV in the ab plane and 2.32 along c, with a root mean square of 2.54.", "The resistivity times λ is 19.9 × 10⁻¹⁶ Ω m² in the ab plane and 23.7 along c, with a harmonic mean of 21.0.", "The mean plasma frequency is 1.67 eV for the majority spin and 1.92 eV for the minority spin, which add in squares. In these sums the two spins have 0.08 and 0.46 states per eV and atom, with root-mean-square velocities of 4.14 and 2.04 × 10⁵ m/s. With one relaxation time, the current's spin polarisation is 14%, in favour of the minority spin.", "The remaining notes are on the crystal's structure and ground state.", "The magnetic order is undecided, since the lowest states are too close to rank with confidence. DFT often gives a metal weak moments that the real one lacks, so this one's may not be real."]}, "run_times": {"this_property": ["r²SCAN single point with band energies, 3 runs (9 atoms, 9×9×9 k-mesh, spin-polarised): from 15 s (bands at 66 k-points) to 33 s (bands at 320 k-points) on 16 vCPUs (AMD EPYC), summing to 66 s.", "BoltzTraP2, band interpolation and Boltzmann transport, 2 runs (9 atoms, 14 bands): 8 s (150 irreducible k-points) and 10 s (66 irreducible k-points) on 4 vCPUs (AMD EPYC).", "Together these used 19 vCPU-minutes."]}}